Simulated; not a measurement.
{"material": "YNi₃ on Ge(111)", "family": "metallic compounds on silicon and germanium", "design": {"semiconductor": "Ge", "face": "(111)", "contact": "YNi3"}, "name": "YNi₃ on Ge(111)", "semiconductor": "Ge", "semiconductor_face": "(111)", "contact": "YNi3", "contact_structure": "relaxed from COD 2310248", "contact_space_group": "R-3m", "spin": "none, so any magnetic order is left out", "terminating_element": null, "segregated_element": null, "method": "Periodic cells of alternating semiconductor and contact, each with two interfaces and its own orientation of the contact, which takes the strain. The learned potential PET-MAD chose each cell's endings and arrangement. Our DFT code then relaxed all but the semiconductor's middle in r²SCAN (PAW, 480 eV). A barrier joins r²SCAN's Fermi level to the bulk's HSE06 band edges through the electrostatic potential in that middle, with spin–orbit coupling in the valence edge. It and the interface energy are means of the cell's two interfaces. The interface energy is against the bulk semiconductor and the strained contact, whose strain energy is the learned potential's, at the chemical potentials given, which are in the middle of any range that is left free, and against the pure element for any added atoms. That with no reservoir has each cell at the potentials that favour it least, of those that the two crystals allow. A relaxation has settled once its forces are under 0.12 eV/Å and the next step promises under 0.03 eV, or once they are under 0.35 eV/Å and two steps have gained under 0.03 eV.", "check_against_measurements": {"summary": "This method failed its comparison with measurements on such contacts. Against published barriers of 12 compound contacts on Si and Ge, half of them sputtered nitrides and most with one reading, it was 0.30 eV off (root mean square). The difference between two contacts was 0.36 eV off, which is worse than the 0.26 eV of predicting none, and had the right sign in only 7 of 18 pairs that differ by 0.2 eV or more. Three of the nitrides, including the worst miss, had an amorphous layer at the interface, which the calculation lacks, but it fails without them too. SiGe and interface energies are unchecked. So these values are this method's, and aren't known to be a real contact's.", "properties": {}}, "known_limit": "In the comparison with measurements, six of the seven contacts on Ge whose electron barriers were calculated under 0.35 eV measure 0.49 to 0.60 eV. So a low calculated electron barrier on Ge, or a high one for holes, is probably not a real contact's.", "notes": ["every interface is clean and at 0 K; the search lets the outer 3 to 4 Å of each crystal mix, which for a reactive metal can take up most or all of the contact, as that may be only 11 Å thick", "the search is short and can miss the lowest arrangement, and the barriers have no image lowering or band bending", "the k-mesh is shifted to leave out the zone's centre, so states at a band's very edge aren't sampled; a negative barrier means that the Fermi level lies in the band, and its size is rough", "VASP supplied the band edges' small steps from the k-mesh to the true extrema, and the spin–orbit shift"], "caution": "Some of these results are doubtful; see the notes after them.", "electron_barrier_eV": 0.31, "hole_barrier_eV": 0.35, "hse06_band_gap_eV": 0.65, "interface_energy_J_per_m2": -0.69, "interface_energy_with_no_reservoir_J_per_m2": 0.13, "values_are": "means over the cells", "cells_without_a_result": 0, "barrier_standard_error_eV": 0.14, "barrier_standard_error_is": "from the 0.14 eV by which such a contact's cells usually scatter", "chemical_potentials_against_the_elements_eV": {"Ge": 0.0, "Y": -0.72, "Ni": -0.24}, "cells": [{"contact_face": "(0001)", "contact_strains_percent": [-6.0, -6.0], "area_angstrom2": 55.8, "formula": "Ge58Ni57Y27", "electron_barrier_eV": 0.31, "hole_barrier_eV": 0.35, "interface_energy_J_per_m2": -0.69, "k_mesh": [4, 4, 1], "largest_force_eV_per_angstrom": 0.048, "relaxation_settled": true, "thickest_mixed_layer_angstrom": 3.8, "contact_atoms": 84, "contact_atoms_over_3.6_angstrom_from_the_semiconductors": 60, "structure_from_the_learned_potential": {"lattice_angstrom": [[8.027, 0.0, 0.0], [-4.013, 6.951, 0.0], [-3.449, 3.492, 45.69]], "species": ["Ni", "Ni", "Ni", "Ni", "Ni", "Ni", "Ni", "Ni", "Ni", "Y", "Y", "Y", "Ni", "Ge", "Ni", "Ni", "Ge", "Y", "Ge", "Y", "Y", "Y", "Ge", "Ge", "Ge", "Ge", "Ge", "Ge", "Ge", "Ge", "Ge", "Ge", "Ge", "Ge", "Ge", "Ge", "Ge", "Ge", "Ge", "Ge", "Ge", "Ge", "Ge", "Ge", "Ge", "Ge", "Ge", "Ge", "Ge", "Ge", "Ge", "Ge", "Ge", "Ge", "Ge", "Ge", "Ge", "Ge", "Ge", "Ge", "Ge", "Ge", "Ge", "Ge", "Ge", "Ge", "Ge", "Ge", "Ge", "Ge", "Ge", "Ge", "Y", "Y", "Ge", "Y", "Y", "Ge", "Ge", "Ge", "Ge", "Y", "Ni", "Ni", "Ni", "Y", "Y", "Y", "Ni", "Ni", "Ni", "Ni", "Ni", "Ni", "Ni", "Ni", "Ni", "Ni", "Ni", "Ni", "Y", "Y", "Y", "Ni", "Ni", "Ni", "Ni", "Ni", "Ni", "Ni", "Ni", "Ni", "Ni", "Ni", "Ni", "Y", "Y", "Y", "Ni", "Ni", "Ni", "Y", "Y", "Y", "Ni", "Ni", "Ni", "Ni", "Ni", "Ni", "Ni", "Ni", "Ni", "Ni", "Ni", "Ni", "Y", "Y", "Y", "Ni", "Ni", "Ni"], "cartesian_positions_angstrom": [[3.831, 2.549, -15.976], [1.801, 3.721, -15.929], [5.844, 1.336, -15.717], [-0.234, 4.85, -15.876], [3.838, 4.882, -15.901], [-2.196, 6.08, -15.871], [-0.216, 2.542, -15.776], [3.866, 0.238, -15.784], [-0.163, 0.27, -15.719], [1.988, 5.703, -14.106], [5.465, 3.515, -14.136], [2.068, 1.79, -14.121], [0.054, 3.789, -13.755], [-0.892, 6.048, -13.817], [-3.274, 6.227, -13.736], [4.701, 0.926, -13.333], [3.892, 4.914, -12.004], [-0.575, 1.184, -12.151], [1.207, 3.53, -11.756], [-1.342, 5.125, -11.153], [3.925, 2.218, -10.902], [2.074, 5.685, -10.002], [0.125, 0.16, -8.874], [-1.975, 3.359, -8.867], [-0.14, 6.887, -8.765], [2.19, 3.368, -8.579], [4.185, 4.695, -7.806], [6.015, 1.112, -7.821], [0.019, 4.502, -7.838], [2.028, 1.13, -7.722], [2.007, 1.158, -5.325], [0.0, 4.634, -5.325], [6.02, 1.158, -5.325], [4.013, 4.634, -5.325], [4.013, 2.317, -4.506], [2.007, 5.793, -4.506], [0.0, 2.317, -4.506], [-2.007, 5.793, -4.506], [4.013, 2.317, -2.048], [2.007, 5.793, -2.048], [0.0, 2.317, -2.048], [-2.007, 5.793, -2.048], [-2.007, 3.476, -1.229], [-4.013, 6.951, -1.229], [2.007, 3.476, -1.229], [0.0, 6.951, -1.229], [6.02, 3.476, 1.229], [4.013, 6.951, 1.229], [2.007, 3.476, 1.229], [0.0, 6.951, 1.229], [0.0, 4.634, 2.048], [2.007, 1.158, 2.048], [4.013, 4.634, 2.048], [6.02, 1.158, 2.048], [0.0, 4.634, 4.506], [2.007, 1.158, 4.506], [4.013, 4.634, 4.506], [6.02, 1.158, 4.506], [2.007, 5.793, 5.325], [4.013, 2.317, 5.325], [-2.007, 5.793, 5.325], [0.0, 2.317, 5.325], [4.105, 2.338, 7.792], [1.9, 5.84, 7.783], [-0.135, 2.395, 7.79], [-1.984, 5.819, 7.788], [1.996, 3.448, 8.529], [7.98, 0.004, 8.539], [3.96, 0.064, 8.822], [-2.067, 3.608, 8.911], [2.714, 2.745, 10.848], [-3.386, 6.325, 10.858], [-0.244, 2.232, 10.901], [1.753, 5.689, 10.981], [4.936, 1.481, 11.081], [4.855, 4.055, 12.531], [2.597, 0.434, 12.729], [-0.324, 4.632, 12.783], [1.94, 3.415, 13.117], [3.594, 6.842, 13.128], [5.316, 1.036, 13.574], [-0.324, 2.442, 14.664], [-1.229, 4.94, 15.054], [2.307, 2.444, 15.217], [3.726, 0.353, 15.3], [1.626, 5.375, 15.326], [-3.024, 6.797, 15.788], [4.859, 2.796, 15.876], [-0.939, 3.734, 17.233], [-0.879, 6.006, 17.265], [1.015, 2.551, 17.257], [2.997, 1.394, 17.346], [7.044, 1.407, 17.342], [2.966, 3.772, 17.371], [5.066, 0.306, 17.387], [5.065, 4.879, 17.52], [3.054, 6.068, 17.514], [-0.305, 2.581, 19.343], [3.695, 4.861, 19.456], [3.706, 0.244, 19.383], [1.04, 4.891, 19.253], [1.042, 0.254, 19.339], [5.047, 2.578, 19.351], [6.372, 0.285, 19.447], [2.362, 2.57, 19.396], [-1.58, 4.893, 19.414], [1.03, 2.572, 21.402], [5.055, 4.888, 21.44], [5.045, 0.258, 21.438], [-0.966, 3.727, 21.417], [3.043, 6.051, 21.447], [3.04, 1.413, 21.418], [7.059, 1.421, 21.433], [3.038, 3.724, 21.45], [-0.968, 6.05, 21.431], [1.032, 4.886, 22.842], [1.041, 0.263, 22.857], [5.053, 2.57, 22.861], [-0.297, 2.575, 23.614], [3.715, 4.89, 23.608], [3.714, 0.256, 23.615], [6.392, 0.252, 24.363], [2.378, 2.579, 24.369], [-1.639, 4.891, 24.365], [0.368, 1.417, 25.79], [4.382, 3.74, 25.8], [0.375, 6.047, 25.791], [0.373, 3.736, 25.781], [4.378, 6.044, 25.796], [4.387, 1.423, 25.78], [6.39, 2.578, 25.795], [2.383, 4.89, 25.795], [2.372, 0.257, 25.782], [1.088, 4.848, 27.81], [1.001, 0.234, 27.797], [5.047, 2.617, 27.812], [6.388, 0.266, 27.902], [2.381, 2.56, 27.927], [-1.627, 4.899, 27.907], [-0.283, 2.599, 27.81], [3.704, 4.88, 27.872], [3.716, 0.276, 27.775]]}, "structure_relaxed_in_r2scan": {"lattice_angstrom": [[8.027, 0.0, 0.0], [-4.013, 6.951, 0.0], [-3.459, 3.51, 45.734]], "species": ["Ni", "Ni", "Ni", "Ni", "Ni", "Ni", "Ni", "Ni", "Ni", "Y", "Y", "Y", "Ni", "Ge", "Ni", "Ni", "Ge", "Y", "Ge", "Y", "Y", "Y", "Ge", "Ge", "Ge", "Ge", "Ge", "Ge", "Ge", "Ge", "Ge", "Ge", "Ge", "Ge", "Ge", "Ge", "Ge", "Ge", "Ge", "Ge", "Ge", "Ge", "Ge", "Ge", "Ge", "Ge", "Ge", "Ge", "Ge", "Ge", "Ge", "Ge", "Ge", "Ge", "Ge", "Ge", "Ge", "Ge", "Ge", "Ge", "Ge", "Ge", "Ge", "Ge", "Ge", "Ge", "Ge", "Ge", "Ge", "Ge", "Ge", "Ge", "Y", "Y", "Ge", "Y", "Y", "Ge", "Ge", "Ge", "Ge", "Y", "Ni", "Ni", "Ni", "Y", "Y", "Y", "Ni", "Ni", "Ni", "Ni", "Ni", "Ni", "Ni", "Ni", "Ni", "Ni", "Ni", "Ni", "Y", "Y", "Y", "Ni", "Ni", "Ni", "Ni", "Ni", "Ni", "Ni", "Ni", "Ni", "Ni", "Ni", "Ni", "Y", "Y", "Y", "Ni", "Ni", "Ni", "Y", "Y", "Y", "Ni", "Ni", "Ni", "Ni", "Ni", "Ni", "Ni", "Ni", "Ni", "Ni", "Ni", "Ni", "Y", "Y", "Y", "Ni", "Ni", "Ni"], "cartesian_positions_angstrom": [[3.835, 2.525, -15.977], [1.807, 3.698, -15.915], [5.858, 1.306, -15.721], [-0.229, 4.819, -15.88], [3.846, 4.866, -15.931], [-2.183, 6.06, -15.892], [-0.21, 2.517, -15.813], [3.877, 0.212, -15.807], [-0.149, 0.254, -15.708], [2.0, 5.686, -14.109], [5.471, 3.517, -14.152], [2.08, 1.758, -14.099], [0.08, 3.732, -13.766], [-0.867, 6.019, -13.849], [-3.237, 6.203, -13.74], [4.691, 0.941, -13.355], [3.915, 4.958, -11.993], [-0.59, 1.193, -12.245], [1.213, 3.475, -11.73], [-1.305, 5.141, -11.192], [3.91, 2.251, -10.899], [2.045, 5.706, -10.065], [0.101, 0.154, -8.863], [-2.0, 3.385, -8.83], [-0.131, 6.905, -8.71], [2.176, 3.41, -8.569], [4.158, 4.718, -7.778], [6.017, 1.12, -7.811], [0.002, 4.514, -7.811], [2.003, 1.156, -7.735], [2.007, 1.158, -5.325], [0.0, 4.634, -5.325], [6.02, 1.158, -5.325], [4.013, 4.634, -5.325], [4.013, 2.317, -4.506], [2.007, 5.793, -4.506], [0.0, 2.317, -4.506], [-2.007, 5.793, -4.506], [4.013, 2.317, -2.048], [2.007, 5.793, -2.048], [0.0, 2.317, -2.048], [-2.007, 5.793, -2.048], [-2.007, 3.476, -1.229], [-4.013, 6.951, -1.229], [2.007, 3.476, -1.229], [0.0, 6.951, -1.229], [6.02, 3.476, 1.229], [4.013, 6.951, 1.229], [2.007, 3.476, 1.229], [0.0, 6.951, 1.229], [0.0, 4.634, 2.048], [2.007, 1.158, 2.048], [4.013, 4.634, 2.048], [6.02, 1.158, 2.048], [0.0, 4.634, 4.506], [2.007, 1.158, 4.506], [4.013, 4.634, 4.506], [6.02, 1.158, 4.506], [2.007, 5.793, 5.325], [4.013, 2.317, 5.325], [-2.007, 5.793, 5.325], [0.0, 2.317, 5.325], [4.097, 2.324, 7.8], [1.907, 5.835, 7.793], [-0.146, 2.378, 7.791], [-1.964, 5.791, 7.773], [1.978, 3.444, 8.559], [8.006, -0.016, 8.537], [3.95, 0.048, 8.812], [-2.073, 3.602, 8.896], [2.706, 2.772, 10.869], [-3.371, 6.335, 10.846], [-0.235, 2.251, 10.905], [1.742, 5.73, 10.99], [4.938, 1.54, 11.091], [4.863, 4.096, 12.545], [2.579, 0.46, 12.71], [-0.329, 4.65, 12.766], [1.946, 3.481, 13.114], [3.583, 6.867, 13.085], [5.322, 1.018, 13.541], [-0.332, 2.468, 14.652], [-1.248, 4.946, 15.029], [2.308, 2.444, 15.176], [3.729, 0.346, 15.265], [1.613, 5.357, 15.34], [-3.027, 6.838, 15.773], [4.869, 2.749, 15.87], [-0.922, 3.749, 17.195], [-0.888, 6.019, 17.266], [1.019, 2.553, 17.235], [2.989, 1.39, 17.326], [7.04, 1.418, 17.316], [2.976, 3.768, 17.365], [5.063, 0.301, 17.378], [5.067, 4.875, 17.464], [3.055, 6.068, 17.497], [-0.297, 2.582, 19.324], [3.712, 4.869, 19.447], [3.703, 0.257, 19.39], [1.036, 4.888, 19.231], [1.042, 0.264, 19.321], [5.057, 2.579, 19.338], [6.371, 0.278, 19.446], [2.383, 2.568, 19.395], [-1.59, 4.904, 19.4], [1.034, 2.579, 21.389], [5.059, 4.892, 21.445], [5.049, 0.259, 21.444], [-0.97, 3.729, 21.405], [3.044, 6.054, 21.444], [3.039, 1.416, 21.429], [7.061, 1.422, 21.419], [3.04, 3.728, 21.433], [-0.965, 6.049, 21.412], [1.035, 4.883, 22.837], [1.041, 0.265, 22.856], [5.052, 2.573, 22.862], [-0.297, 2.578, 23.605], [3.717, 4.891, 23.612], [3.715, 0.257, 23.621], [6.392, 0.252, 24.385], [2.378, 2.578, 24.393], [-1.634, 4.892, 24.387], [0.372, 1.413, 25.797], [4.383, 3.736, 25.812], [0.378, 6.044, 25.804], [0.371, 3.731, 25.811], [4.382, 6.037, 25.826], [4.386, 1.42, 25.814], [6.391, 2.571, 25.8], [2.382, 4.89, 25.803], [2.371, 0.252, 25.794], [1.084, 4.841, 27.825], [0.999, 0.236, 27.816], [5.05, 2.618, 27.823], [6.386, 0.261, 27.936], [2.378, 2.554, 27.971], [-1.637, 4.889, 27.95], [-0.285, 2.595, 27.818], [3.691, 4.869, 27.887], [3.708, 0.256, 27.797]]}}], "notes_on_the_results": {"notes": ["in its cell the two crystals have mixed, so the interface isn't abrupt: the barrier there is that of the mixed layer found, and not of the contact's own crystal and face, and the interface energy includes the heat of that reaction, as far as this thin cell and short search let it go", "the search could add or remove atoms at the chemical potentials given, as if from a reservoir, and the interface energy includes what that gained; had the two crystals been their only source, with pure elements left over, the same cells would give 0.13 J/m², or less if those elements reacted in turn"]}, "run_times": ["structure search with the learned potential PET-MAD (142 atoms): 752 s on 16 vCPUs (AMD EPYC).", "r²SCAN relaxation in our DFT code (142 atoms): 191 s on 16 vCPUs (AMD EPYC).", "r²SCAN single point in our DFT code (142 atoms): 2,335 s on 16 vCPUs (AMD EPYC)."]}